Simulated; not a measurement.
{"series": "Core levels after adsorption of aromatic rings on amorphous SiO₂ with 4.1 F per nm²", "what_changes": "the ring", "about": "These values are gathered from the members' own records, and the series may have further members that aren't given here. A pair of members is compared in the methods that have both. The methods disagree on it if two put it in opposite orders, each by more than any stated margin, and it's otherwise too close to tell if one is within that margin. Signs are counted likewise. A percentage is null where the mean size is within the margin. Agreement between methods doesn't show that they're right.", "quantities": [{"quantity": "N 1s binding energy from the clean face's vacuum level, in eV", "methods_and_checks": ["Plane-wave PAW DFT in VASP 6.6.1, as the difference of total energies with and without a core hole, corrected on a surface for the hole's periodic images. Each functional takes the same structure, which r²SCAN+rVV10 in our DFT code relaxed, mostly from a learned potential's proposal. Each element's binding energies are tied to one measured line, so the functionals' agreement on their size shows little, and it's their changes between members that test them. The runs have a frozen core, and on our test molecules r²SCAN's 2p shifts of Al, Si, P and S were on average 6 to 7% larger than all-electron PySCF's, by up to 0.6 eV, and some metals' were off by as large a share or more. A small shift whose initial- and final-state parts nearly cancel can be off by a larger one. A member with unlike atoms of an element gives the sort that its note names. Unless the quantity names an element, that atom can be of another element from one member to the next, as the one that binds comes first. Outside metals each face has its own zero, its vacuum level, so a change of binding energy between faces includes that of their potentials, and spectra wouldn't show it as it stands. Members can differ in their site and coverage, and their own records have the known errors."], "members": [{"member": "pyridine", "note": "1s of N in pyridine, bonded to 2 C, and to Si of the surface; its sort is unchecked against measurements", "r²SCAN": 406.2, "HSE06": 406.27, "PBEsol": 406.27}, {"member": "imidazole", "note": "1s of N in imidazole, bonded to 2 C, and to Si of the surface; its sort is unchecked against measurements", "r²SCAN": 406.7, "HSE06": 406.78, "PBEsol": 406.72}, {"member": "triazole", "note": "1s of N in triazole, bonded to 2 C, and to Si of the surface; its sort is unchecked against measurements", "r²SCAN": 406.47, "HSE06": 406.53, "PBEsol": 406.54}], "agreement": {"margin": 0.1, "all methods": {"on_each_member's_sign": {"agree": 3, "disagree": 0}, "on_each_pair's_order": {"agree": 3, "disagree": 0}}, "HSE06 against r²SCAN": {"on_each_member's_sign": {"agree": 3, "disagree": 0}, "on_each_pair's_order": {"agree": 3, "disagree": 0}, "mean_difference": 0.07, "mean_absolute_difference_as_percent_of_the_mean_size": 0.0, "mean_absolute_difference_in_changes_between_members_as_percent_of_their_mean_size": 4.0}, "PBEsol against r²SCAN": {"on_each_member's_sign": {"agree": 3, "disagree": 0}, "on_each_pair's_order": {"agree": 3, "disagree": 0}, "mean_difference": 0.0533, "mean_absolute_difference_as_percent_of_the_mean_size": 0.0, "mean_absolute_difference_in_changes_between_members_as_percent_of_their_mean_size": 10.0}}}, {"quantity": "shift of the named atom's line from the free molecule's, in eV", "methods_and_checks": ["Plane-wave PAW DFT in VASP 6.6.1, as the difference of total energies with and without a core hole, corrected on a surface for the hole's periodic images. Each functional takes the same structure, which r²SCAN+rVV10 in our DFT code relaxed, mostly from a learned potential's proposal. Each element's binding energies are tied to one measured line, so the functionals' agreement on their size shows little, and it's their changes between members that test them. The runs have a frozen core, and on our test molecules r²SCAN's 2p shifts of Al, Si, P and S were on average 6 to 7% larger than all-electron PySCF's, by up to 0.6 eV, and some metals' were off by as large a share or more. A small shift whose initial- and final-state parts nearly cancel can be off by a larger one. A member with unlike atoms of an element gives the sort that its note names. Unless the quantity names an element, that atom can be of another element from one member to the next, as the one that binds comes first. Outside metals each face has its own zero, its vacuum level, so a change of binding energy between faces includes that of their potentials, and spectra wouldn't show it as it stands. Members can differ in their site and coverage, and their own records have the known errors."], "members": [{"member": "pyridine", "note": "1s of N in pyridine, bonded to 2 C, and to Si of the surface; counted from free pyridine's N bonded to 2 C; its sort is unchecked against measurements", "r²SCAN": 1.62, "HSE06": 1.65, "PBEsol": 1.59}, {"member": "imidazole", "note": "1s of N in imidazole, bonded to 2 C, and to Si of the surface; counted from free imidazole's N bonded to 2 C; its sort is unchecked against measurements", "r²SCAN": 2.37, "HSE06": 2.39, "PBEsol": 2.28}, {"member": "triazole", "note": "1s of N in triazole, bonded to 2 C, and to Si of the surface; counted from free triazole's N bonded to 2 C; its sort is unchecked against measurements", "r²SCAN": 1.47, "HSE06": 1.48, "PBEsol": 1.43}], "agreement": {"margin": 0.1, "all methods": {"on_each_member's_sign": {"agree": 3, "disagree": 0}, "on_each_pair's_order": {"agree": 3, "disagree": 0}}, "HSE06 against r²SCAN": {"on_each_member's_sign": {"agree": 3, "disagree": 0}, "on_each_pair's_order": {"agree": 3, "disagree": 0}, "mean_difference": 0.02, "mean_absolute_difference_as_percent_of_the_mean_size": 1.1, "mean_absolute_difference_in_changes_between_members_as_percent_of_their_mean_size": 2.2}, "PBEsol against r²SCAN": {"on_each_member's_sign": {"agree": 3, "disagree": 0}, "on_each_pair's_order": {"agree": 3, "disagree": 0}, "mean_difference": -0.0533, "mean_absolute_difference_as_percent_of_the_mean_size": 2.9, "mean_absolute_difference_in_changes_between_members_as_percent_of_their_mean_size": 6.7}}}, {"quantity": "C 1s binding energy from the clean face's vacuum level, in eV", "methods_and_checks": ["Plane-wave PAW DFT in VASP 6.6.1, as the difference of total energies with and without a core hole, corrected on a surface for the hole's periodic images. Each functional takes the same structure, which r²SCAN+rVV10 in our DFT code relaxed, mostly from a learned potential's proposal. Each element's binding energies are tied to one measured line, so the functionals' agreement on their size shows little, and it's their changes between members that test them. The runs have a frozen core, and on our test molecules r²SCAN's 2p shifts of Al, Si, P and S were on average 6 to 7% larger than all-electron PySCF's, by up to 0.6 eV, and some metals' were off by as large a share or more. A small shift whose initial- and final-state parts nearly cancel can be off by a larger one. A member with unlike atoms of an element gives the sort that its note names. Unless the quantity names an element, that atom can be of another element from one member to the next, as the one that binds comes first. Outside metals each face has its own zero, its vacuum level, so a change of binding energy between faces includes that of their potentials, and spectra wouldn't show it as it stands. Members can differ in their site and coverage, and their own records have the known errors."], "members": [{"member": "pyridine", "note": "1s of C in pyridine, bonded to H, N and C; its sort is unchecked against measurements", "r²SCAN": 292.22, "HSE06": 292.31, "PBEsol": 292.21}, {"member": "imidazole", "note": "1s of C in imidazole, bonded to H and 2 N; its sort is unchecked against measurements", "r²SCAN": 293.35, "HSE06": 293.48, "PBEsol": 293.26}, {"member": "triazole", "note": "1s of C in triazole, bonded to H and 2 N; the mean of 1 at 293.17 and 1 at 293.67 in r²SCAN; its sort is unchecked against measurements", "r²SCAN": 293.42, "HSE06": 293.55, "PBEsol": 293.37}], "agreement": {"margin": 0.1, "all methods": {"on_each_member's_sign": {"agree": 3, "disagree": 0}, "on_each_pair's_order": {"agree": 2, "disagree": 0, "too_close_to_tell": 1}}, "HSE06 against r²SCAN": {"on_each_member's_sign": {"agree": 3, "disagree": 0}, "on_each_pair's_order": {"agree": 2, "disagree": 0, "too_close_to_tell": 1}, "mean_difference": 0.117, "mean_absolute_difference_as_percent_of_the_mean_size": 0.0, "mean_absolute_difference_in_changes_between_members_as_percent_of_their_mean_size": 3.3}, "PBEsol against r²SCAN": {"on_each_member's_sign": {"agree": 3, "disagree": 0}, "on_each_pair's_order": {"agree": 2, "disagree": 0, "too_close_to_tell": 1}, "mean_difference": -0.05, "mean_absolute_difference_as_percent_of_the_mean_size": 0.0, "mean_absolute_difference_in_changes_between_members_as_percent_of_their_mean_size": 6.7}}}, {"quantity": "shift from the substrate's own line, of a surface atom that the species has changed, in eV", "methods_and_checks": ["Plane-wave PAW DFT in VASP 6.6.1, as the difference of total energies with and without a core hole, corrected on a surface for the hole's periodic images. Each functional takes the same structure, which r²SCAN+rVV10 in our DFT code relaxed, mostly from a learned potential's proposal. Each element's binding energies are tied to one measured line, so the functionals' agreement on their size shows little, and it's their changes between members that test them. The runs have a frozen core, and on our test molecules r²SCAN's 2p shifts of Al, Si, P and S were on average 6 to 7% larger than all-electron PySCF's, by up to 0.6 eV, and some metals' were off by as large a share or more. A small shift whose initial- and final-state parts nearly cancel can be off by a larger one. A member with unlike atoms of an element gives the sort that its note names. Unless the quantity names an element, that atom can be of another element from one member to the next, as the one that binds comes first. Outside metals each face has its own zero, its vacuum level, so a change of binding energy between faces includes that of their potentials, and spectra wouldn't show it as it stands. Members can differ in their site and coverage, and their own records have the known errors."], "members": [{"member": "pyridine", "note": "2p3/2 of surface Si bonded to F and 3 O, and to N of the species; its sort is unchecked against measurements", "r²SCAN": -0.04, "HSE06": -0.02, "PBEsol": -0.08}, {"member": "imidazole", "note": "2p3/2 of surface Si bonded to 4 O, and to N of the species; its sort is unchecked against measurements", "r²SCAN": -0.29, "HSE06": -0.29, "PBEsol": -0.29}, {"member": "triazole", "note": "2p3/2 of surface Si bonded to F and 3 O, and to N of the species; its sort is unchecked against measurements", "r²SCAN": 0.03, "HSE06": 0.04, "PBEsol": 0.0}], "agreement": {"margin": 0.1, "all methods": {"on_each_member's_sign": {"agree": 1, "disagree": 0, "too_close_to_tell": 2}, "on_each_pair's_order": {"agree": 2, "disagree": 0, "too_close_to_tell": 1}}, "HSE06 against r²SCAN": {"on_each_member's_sign": {"agree": 1, "disagree": 0, "too_close_to_tell": 2}, "on_each_pair's_order": {"agree": 2, "disagree": 0, "too_close_to_tell": 1}, "mean_difference": 0.01, "mean_absolute_difference_as_percent_of_the_mean_size": 8.3, "mean_absolute_difference_in_changes_between_members_as_percent_of_their_mean_size": 6.3}, "PBEsol against r²SCAN": {"on_each_member's_sign": {"agree": 1, "disagree": 0, "too_close_to_tell": 2}, "on_each_pair's_order": {"agree": 2, "disagree": 0, "too_close_to_tell": 1}, "mean_difference": -0.0233, "mean_absolute_difference_as_percent_of_the_mean_size": 19.4, "mean_absolute_difference_in_changes_between_members_as_percent_of_their_mean_size": 12.5}}}]}